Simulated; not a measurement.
{"formula": "Ni8Pt2Ge", "space_group": "C2/m", "property": "plasma frequency and Fermi velocity", "method": {"name": "r²SCAN", "program": "The DFT code and BoltzTraP2 26.3.1", "known_error": "In our tests on 28 metals, its plasma frequencies missed the measured ones by 13% in the median and were mostly too high, most of all in the magnets Fe and FeSn, at 1.7 and 2.6 times the measured."}, "notes": ["The sums over the Fermi surface are at 300 K, without spin–orbit coupling. The plasma frequency is Drude's, unscreened. All electrons are taken to have one mean free path λ, which isn't calculated. Correlations that make electrons heavier are left out.", "These are the figures of the magnetic order that is given, and can change much with that order.", "The remaining notes are on the crystal's structure and ground state.", "r²SCAN can give a metal moments that are too large, or that the real one lacks, and can choose the wrong order."], "caution": "Some of these results are doubtful; see the notes after them.", "structure": {"cell": {"a": 12.922, "b": 3.627, "c": 5.713, "beta": 106.16}, "sites": [["Ni", "4i", 0.0861, 0, 0.4453], ["Ni", "4i", 0.176, 0, 0.9099], ["Ni", "4i", 0.3675, 0, 0.8268], ["Ni", "4i", 0.4585, 0, 0.2749], ["Pt", "4i", 0.2779, 0, 0.355], ["Ge", "2a", 0, 0, 0]], "relaxed_in": "r²SCAN", "starting_structure": "a calculated one from the Alexandria database"}, "values": {"plasma_frequency_eV": 4.26, "rms_fermi_velocity_1e5_m_per_s": 2.89, "resistivity_times_mean_free_path_1e-16_ohm_m2": 10.7, "lowest_plasma_frequency_eV": 3.94, "highest_plasma_frequency_eV": 4.46, "resistivity_times_mean_free_path_along_best_axis_1e-16_ohm_m2": 8.8, "resistivity_times_mean_free_path_along_worst_axis_1e-16_ohm_m2": 12.1, "spin_polarisation_of_current_percent": 60}, "ground_state": {"method": "r²SCAN", "program": "dft", "energy_above_hull_meV_per_atom": 39, "magnetic_order": "ferromagnetic"}, "notes_on_the_results": {"notes": ["The plasma frequency is 4.46 eV along b, 4.37 at 3° from a and 3.94 at 3° from the normal to the ab plane, with a root mean square of 4.26.", "The resistivity times λ is 8.80 × 10⁻¹⁶ Ω m² along b, 11.8 at 5° from the normal to the bc plane and 12.1 at 5° from c, with a harmonic mean of 10.7.", "The mean plasma frequency is 3.81 eV for the majority spin and 1.90 eV for the minority spin, which add in squares. In these sums the two spins have 0.19 and 0.78 states per eV and atom, with root-mean-square velocities of 5.83 and 1.44 × 10⁵ m/s. With one relaxation time, the current's spin polarisation is 60%, in favour of the majority spin.", "A check of the slopes at some points suggests that the interpolation makes the plasma frequency about 4% too low."]}, "run_times": {"this_property": ["r²SCAN single point with band energies, 45 runs (11 atoms, 768 k-points, spin-polarised): from 35 s to 75 s (both of those: bands at 396 k-points) on 16 vCPUs (AMD EPYC), summing to 46 min.", "BoltzTraP2, band interpolation and Boltzmann transport, 3 runs (11 atoms): from 11 s (17 bands, 168 irreducible k-points) to 24 s (18 bands, 1,217 irreducible k-points) on 4 vCPUs (Intel Xeon), summing to 49 s.", "BoltzTraP2, band interpolation and Boltzmann transport, 2 runs (11 atoms, 18 bands): 53 s (3,724 irreducible k-points) and 4.4 min (9,898 irreducible k-points) on 32 vCPUs.", "Together these used 15 vCPU-hours."]}}